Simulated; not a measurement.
{"material": "ZrO2 with Sr on 3.12% of the cation sites and compensating vacancies on 1.56% of the O sites, as a (111) film at -1% biaxial strain", "series": ["Fluorite oxides with 1 Sr on cation sites and 1 anion vacancy, in a cell of 32 formula units, as a (111) film at -1% strain: the host changes", "ZrO2 with 1 Sr on cation sites and 1 anion vacancy, in a cell of 32 formula units, as a (111) film: the strain changes", "ZrO2 with 1 X on cation sites and 1 anion vacancy, in a cell of 32 formula units, as a (111) film at -1% strain: the element X changes"], "method": "Plane-wave PAW DFT in our DFT code, with static nuclei, in a neutral periodic cell of 32 formula units, Zr31SrO63. Structures were searched with the learned potential PET-MAD, which also proposed the steps, and relaxed on r²SCAN+rVV10's forces at the k-point (¼, ¼, ¼). Values in r²SCAN, PBEsol and LDA are each relaxed again in that functional, on its own lattice, and HSE06's are single points on the r²SCAN+rVV10 structures. Energies, gaps and charges are taken on four k-points that include Γ, after a search for lower electronic states, which also tries spin in the main method, and in the others if the gap is narrow. A gap is between the last filled and the first empty level there, a defect's included. The smooth cutoff is centred at 570 eV, or 510 eV in HSE06. The film is a bulk cell with no surfaces, whose plane is held at this strain from the same composition's stress-free polar phase (positive is tensile). It can stretch and shear out of that plane. The polar phase's long axis is a, its polar and spacer layers alternate along b, and its polar axis is c. Space groups are those of the pure oxides. Each phase was tested for a plateau by relaxing its atoms further, towards 0.001 eV/Å, and then its cell if they moved, and any fall of over 0.5 meV per formula unit was kept. The cations are in one fixed quasi-random arrangement. Coordinations are Hoppe's effective ones, with their weighted bond lengths. PET-MAD tried each compensating vacancy or guest anion on each site in turn, separately in each stress-free phase. The search for the tetragonal phase leans against forms in which Hf and Zr lose their eighth bond, and of two searches for a sevenfold phase, one that keeps it whole is preferred to one that half collapses. Each rival phase is clamped to the same plane, in the lowest of the orientations that fit it best. The polar phase has the film's named orientation, and is listed again in its own lowest one, which is the fair match for its rivals. Lattices are in the first one's axes. The orientations that are tried follow the pure phase's shape and symmetry, so with dopants or vacancies an untried one can lie lower. The other methods keep the main one's orientations, which needn't be their lowest, as the functionals differ in how far they favour a denser one. A phase that wasn't found may last in an orientation that fits less well. Two cells' levels are lined up by the mean electrostatic potential at their O atoms. There is no vibrational, surface or interface energy.", "known_errors": ["The checks against measurements give mean differences, for r²SCAN+rVV10 unless another method is named. Our marks were set beforehand. A value's is in brackets, and changes between compositions or stresses have to be within 50% of their size, with 80% going the right way.", "The polar phase's lattice constants, against measured ones of HfO2 with Ce, Y or Zr and of ZrO2: 0.6% off on 16 values (mark 1%). This met our marks.", "The HSE06 gap, against a film of Hf0.5Zr0.5O2: 6% too high on 1 value (mark 10%). This met our marks.", "The tetragonal phase's energy over the monoclinic's at 0 K, against the heats of that change in hot HfO2 and ZrO2: 28% too high on 2 values (mark 30%); the change is 98% off. This missed our marks.", "Whether the dopants with which one lab found a high remanent polarisation (Y, La, Sr, Ba, Nd, Sm and Er) favour polar over monoclinic HfO2, at 6.25%, more than those with a low one (Al, Ga, In, Mg, Co and Ni): 42 of 42 pairs go the right way. This met our marks. The order within either group wasn't tested.", "Which way HfO2's phases move with more Y, Sr, Ba, Mg or Ce, against experiment: 5 of 6 go the right way. This met our marks. The wrong one is Mg's.", "Other dopants weren't checked, nor the effects of vacancies or strain.", "VASP's r²SCAN+rVV10 differs by 6% on 23 energies (of 36 meV per formula unit on average).", "In undoped crystals, on 33 energies (of 47 meV per formula unit on average), the differences from the RPA are 6% for r²SCAN+rVV10, 33% for r²SCAN, 13% for PBEsol, 35% for LDA and 50% for HSE06.", "A doped cell's stress-free phases are searched twice, the second time harder. So a lower form may remain.", "Another quasi-random arrangement of the dopants changed 84 energies between phases by 24% on average, and 28 meV per formula unit at most."], "energy_over_the_polar_phase_meV_per_formula_unit": {"antipolar orthorhombic (Pbca)": {"r²SCAN+rVV10": -17.3, "r²SCAN": -14.1, "PBEsol": -14.2, "LDA": -15.8, "HSE06": -11.6, "methods_agree_on_the_sign": "yes"}, "tetragonal (P4₂/nmc)": {"r²SCAN+rVV10": 11.1, "r²SCAN": 14.7, "PBEsol": 10.7, "LDA": -5.5, "HSE06": 15.5, "methods_agree_on_the_sign": "no"}, "best-oriented polar": {"r²SCAN+rVV10": 0.0, "r²SCAN": 0.0, "PBEsol": 0.0, "LDA": 0.0, "HSE06": 0.0, "methods_agree_on_the_sign": "too close to tell"}}, "lowest_of_these": {"r²SCAN+rVV10": "antipolar", "r²SCAN": "antipolar", "PBEsol": "antipolar", "LDA": "antipolar", "HSE06": "antipolar"}, "changes": {"from": "ZrO2 with Sr on 3.12% of the cation sites and compensating vacancies on 1.56% of the O sites, as a (111) film at 0% biaxial strain", "the antipolar orthorhombic (Pbca) phase's energy over that of the polar phase in the film's named orientation, in meV per formula unit": {"r²SCAN+rVV10": -5.0, "r²SCAN": -4.9, "PBEsol": -4.4, "LDA": -4.5, "HSE06": -4.8, "methods_agree_on_the_sign": "yes"}, "the tetragonal (P4₂/nmc) phase's energy over that of the polar phase in the film's named orientation, in meV per formula unit": {"r²SCAN+rVV10": -7.4, "r²SCAN": -7.0, "PBEsol": -7.0, "LDA": -9.5, "HSE06": -6.7, "methods_agree_on_the_sign": "yes"}, "the best-oriented polar phase's energy over that of the polar phase in the film's named orientation, in meV per formula unit": {"r²SCAN+rVV10": 0.0, "r²SCAN": 0.0, "PBEsol": 0.0, "LDA": 0.0, "HSE06": 0.0, "methods_agree_on_the_sign": "too close to tell"}, "the polar phase's gap, in eV": {"r²SCAN+rVV10": 0.01, "r²SCAN": 0.01, "PBEsol": 0.01, "LDA": 0.01, "HSE06": 0.01, "methods_agree_on_the_sign": "too close to tell"}, "the polar phase's last filled and first empty levels, in eV": {"HSE06": [0.0, 0.02]}}, "phases": {"polar orthorhombic (Pca2₁)": {"search": "PET-MAD relaxed 17 starts, of which 17 kept this phase, and r²SCAN+rVV10 refined 1.", "r²SCAN+rVV10": {"a_b_c_A": [5.259, 5.048, 5.088], "angles_deg": [89.3, 89.3, 89.3], "volume_per_cation_site_A3": 33.76, "by_element": {"Sr": {"coordination": 6.3, "bond_A": 2.436, "bader_charge_e": 1.59}, "Zr": {"coordination": 6.7, "bond_A": 2.137, "bader_charge_e": 2.68}, "O": {"coordination": 3.4, "bond_A": 2.138, "bader_charge_e": -1.35}}, "mean_anion_shifts_from_fluorite_A": {"tetragonal_along_a": 0.348, "polar_along_c": 0.289, "antipolar_along_c": 0.284}, "mean_stress_in_the_plane_GPa": -3.7, "rms_shift_from_the_pure_phase_A": 0.11}, "r²SCAN": {"a_b_c_A": [5.273, 5.059, 5.104], "angles_deg": [89.2, 89.3, 89.3]}, "PBEsol": {"a_b_c_A": [5.244, 5.038, 5.078], "angles_deg": [89.2, 89.3, 89.3]}, "LDA": {"a_b_c_A": [5.201, 5.004, 5.036], "angles_deg": [89.3, 89.3, 89.3]}, "gap_eV": {"r²SCAN+rVV10": 3.97, "r²SCAN": 4.01, "PBEsol": 3.52, "LDA": 3.5, "HSE06": 5.08}, "lowest_sites_found": [{"what": "anion vacancy", "bonded_sites": ["Sr", "Zr", "Zr"], "nearest_dopant_A": 2.0}]}, "monoclinic (P2₁/c)": {"search": "PET-MAD relaxed 18 starts, of which 18 kept this phase, and r²SCAN+rVV10 refined 3.", "not_found": "In r²SCAN+rVV10 it relaxed to a structure nearer to the tetragonal phase. It ended 0.19 Å rms from the pure tetragonal phase, with 1 atom over 0.7 Å from its sites, and 9% of the way to the antipolar phase. That end lies at +14.2 meV per formula unit from the polar phase."}, "antipolar orthorhombic (Pbca)": {"search": "PET-MAD relaxed 19 starts, of which 19 kept this phase, and r²SCAN+rVV10 refined 2.", "r²SCAN+rVV10": {"a_b_c_A": [5.256, 5.031, 5.094], "angles_deg": [89.4, 89.3, 89.5], "volume_per_cation_site_A3": 33.67, "by_element": {"Sr": {"coordination": 6.2, "bond_A": 2.447, "bader_charge_e": 1.59}, "Zr": {"coordination": 6.7, "bond_A": 2.141, "bader_charge_e": 2.68}, "O": {"coordination": 3.4, "bond_A": 2.141, "bader_charge_e": -1.35}}, "mean_stress_in_the_plane_GPa": -2.6}, "r²SCAN": {"a_b_c_A": [5.267, 5.044, 5.109], "angles_deg": [89.4, 89.3, 89.5]}, "PBEsol": {"a_b_c_A": [5.243, 5.021, 5.082], "angles_deg": [89.4, 89.3, 89.5]}, "LDA": {"a_b_c_A": [5.202, 4.986, 5.041], "angles_deg": [89.4, 89.2, 89.5]}, "gap_eV": {"r²SCAN+rVV10": 4.27, "r²SCAN": 4.3, "PBEsol": 3.76, "LDA": 3.73, "HSE06": 5.38}, "last_filled_and_first_empty_levels'_shifts_from_the_polar_phase_eV": {"HSE06": [-0.12, 0.18]}, "lowest_sites_found": [{"what": "anion vacancy", "bonded_sites": ["Sr", "Zr", "Zr"], "nearest_dopant_A": 2.0}]}, "tetragonal (P4₂/nmc)": {"search": "PET-MAD relaxed 19 starts, of which 19 kept this phase, and r²SCAN+rVV10 refined 4.", "r²SCAN+rVV10": {"a_b_c_A": [5.2, 5.094, 5.093], "angles_deg": [88.7, 89.9, 89.5], "volume_per_cation_site_A3": 33.71, "by_element": {"Sr": {"coordination": 6.9, "bond_A": 2.442, "bader_charge_e": 1.59}, "Zr": {"coordination": 6.6, "bond_A": 2.151, "bader_charge_e": 2.69}, "O": {"coordination": 3.3, "bond_A": 2.154, "bader_charge_e": -1.35}}, "mean_stress_in_the_plane_GPa": -1.0, "rms_shift_from_the_pure_phase_A": 0.15, "share_of_Hf_and_Zr_with_eight_bonds_of_those_that_vacancies_allow": 0.92}, "r²SCAN": {"a_b_c_A": [5.243, 5.114, 5.114], "angles_deg": [88.5, 89.5, 89.1]}, "PBEsol": {"a_b_c_A": [5.18, 5.081, 5.081], "angles_deg": [88.7, 90.0, 89.6]}, "LDA": {"a_b_c_A": [5.118, 5.042, 5.041], "angles_deg": [88.8, 90.2, 89.8]}, "gap_eV": {"r²SCAN+rVV10": 4.44, "r²SCAN": 4.5, "PBEsol": 3.89, "LDA": 3.85, "HSE06": 5.57}, "last_filled_and_first_empty_levels'_shifts_from_the_polar_phase_eV": {"HSE06": [-0.06, 0.43]}, "lowest_sites_found": [{"what": "anion vacancy", "bonded_sites": ["Sr", "Zr", "Zr", "Zr"], "nearest_dopant_A": 2.1}]}, "best-oriented polar": {"search": "PET-MAD relaxed 21 starts, of which 21 kept this phase, and r²SCAN+rVV10 refined 2.", "r²SCAN+rVV10": {"a_b_c_A": [5.259, 5.048, 5.088], "angles_deg": [89.3, 89.3, 89.3], "volume_per_cation_site_A3": 33.76, "by_element": {"Sr": {"coordination": 6.3, "bond_A": 2.436, "bader_charge_e": 1.59}, "Zr": {"coordination": 6.7, "bond_A": 2.137, "bader_charge_e": 2.68}, "O": {"coordination": 3.4, "bond_A": 2.138, "bader_charge_e": -1.35}}, "mean_stress_in_the_plane_GPa": -3.7}, "r²SCAN": {"a_b_c_A": [5.273, 5.059, 5.104], "angles_deg": [89.2, 89.3, 89.3]}, "PBEsol": {"a_b_c_A": [5.244, 5.038, 5.078], "angles_deg": [89.2, 89.3, 89.3]}, "LDA": {"a_b_c_A": [5.201, 5.004, 5.036], "angles_deg": [89.3, 89.3, 89.3]}, "gap_eV": {"r²SCAN+rVV10": 3.97, "r²SCAN": 4.01, "PBEsol": 3.52, "LDA": 3.5, "HSE06": 5.08}, "last_filled_and_first_empty_levels'_shifts_from_the_polar_phase_eV": {"HSE06": [0.0, 0.0]}}, "non-polar orthorhombic (Pbcn)": {"not_found": "It wasn't found without stress, so it wasn't tried as a film."}}, "r²SCAN+rVV10_structure_of_the_polar_phase": {"cell_A": [[10.517, 0.065, 0.067], [0.06, 10.095, 0.067], [0.06, 0.065, 10.177]], "fractional_positions": {"Sr": "0.0010 0.9877 0.9997", "Zr": "0.0177 0.0093 0.4989; 0.9869 0.2411 0.2458; 0.9866 0.2424 0.7500; 0.0148 0.5148 0.0021; 0.0175 0.5039 0.4975; 0.9859 0.7411 0.2568; 0.9892 0.7340 0.7306; 0.2344 0.0120 0.2521; 0.2353 0.0118 0.7521; 0.2617 0.2391 0.9980; 0.2663 0.2404 0.4996; 0.2354 0.5111 0.2490; 0.2361 0.5087 0.7524; 0.2703 0.7442 0.0004; 0.2709 0.7436 0.5013; 0.5171 0.0108 0.9996; 0.5179 0.0107 0.4992; 0.4831 0.2424 0.2483; 0.4844 0.2416 0.7484; 0.5105 0.5044 0.0012; 0.5158 0.5073 0.5021; 0.4835 0.7426 0.2517; 0.4860 0.7432 0.7496; 0.7375 0.0148 0.2461; 0.7372 0.0141 0.7461; 0.7657 0.2447 0.0001; 0.7690 0.2416 0.4987; 0.7354 0.5072 0.2544; 0.7361 0.5091 0.7536; 0.7472 0.7376 0.0117; 0.7637 0.7429 0.5030", "O": "0.1355 0.1488 0.1294; 0.1187 0.1485 0.3768; 0.1326 0.1439 0.6227; 0.1258 0.1595 0.8693; 0.0665 0.4168 0.1814; 0.1858 0.4103 0.4295; 0.0688 0.4133 0.6801; 0.1852 0.4188 0.9351; 0.1319 0.6528 0.1249; 0.1192 0.6444 0.3768; 0.1357 0.6442 0.6222; 0.1113 0.6537 0.8741; 0.0716 0.9106 0.2174; 0.1910 0.9167 0.4467; 0.0614 0.9145 0.6967; 0.1988 0.9073 0.9266; 0.3847 0.1059 0.1239; 0.3692 0.1068 0.3755; 0.3851 0.1074 0.6251; 0.3698 0.1051 0.8747; 0.3174 0.3422 0.1809; 0.4361 0.3401 0.4326; 0.3170 0.3420 0.6804; 0.4331 0.3400 0.9292; 0.3838 0.6063 0.1277; 0.3680 0.6065 0.3763; 0.3854 0.6068 0.6270; 0.3655 0.6081 0.8757; 0.3211 0.8429 0.1815; 0.4380 0.8421 0.4303; 0.3193 0.8406 0.6817; 0.4470 0.8385 0.9334; 0.6301 0.1464 0.1230; 0.6196 0.1458 0.3727; 0.6334 0.1478 0.6224; 0.6149 0.1445 0.8741; 0.5676 0.4094 0.1818; 0.6843 0.4106 0.4322; 0.5691 0.4131 0.6855; 0.6844 0.4161 0.9331; 0.6280 0.6406 0.1316; 0.6161 0.6463 0.3799; 0.6354 0.6449 0.6299; 0.6128 0.6435 0.8796; 0.5782 0.9043 0.1742; 0.6877 0.9110 0.4267; 0.5703 0.9117 0.6793; 0.7057 0.9143 0.9293; 0.8736 0.1198 0.1307; 0.8708 0.1040 0.3755; 0.8851 0.1076 0.6231; 0.8585 0.1231 0.8665; 0.8195 0.3482 0.1780; 0.9348 0.3410 0.4269; 0.8170 0.3442 0.6754; 0.9302 0.3568 0.9230; 0.8785 0.6099 0.1262; 0.8654 0.6081 0.3768; 0.8833 0.6011 0.6246; 0.8679 0.6425 0.8780; 0.8320 0.8512 0.1623; 0.9380 0.8339 0.4443; 0.8197 0.8415 0.6834"}}, "run_times": ["one phase's search with PET-MAD, and its r²SCAN+rVV10 relaxations in our DFT code, 5 runs (95 atoms): 446 to 1,224 s each on 4 vCPUs (AMD EPYC).", "one phase's search with PET-MAD, and its r²SCAN+rVV10 relaxations in our DFT code, 5 runs (95 atoms): 501 to 1,736 s each on 8 vCPUs (AMD EPYC, Intel Xeon).", "tighter r²SCAN+rVV10 relaxations of the phases in our DFT code, 5 runs (95 atoms): 39 to 154 s each on 8 vCPUs (AMD EPYC, Intel Xeon).", "one phase's r²SCAN+rVV10 relaxations in our DFT code as a clamped film, with starts and steps from PET-MAD, 5 runs (95 atoms): 121 to 819 s each on 8 vCPUs (AMD EPYC, Intel Xeon).", "r²SCAN+rVV10 single points in our DFT code, with a search for lower electronic states and Bader charges (95 atoms): 3,365 s on 8 vCPUs (Intel Xeon).", "the phases, bands and saddle relaxed again in r²SCAN, in our DFT code, with steps from PET-MAD (95 atoms): 3,713 s on 8 vCPUs (Intel Xeon).", "tighter r²SCAN relaxations of the phases in our DFT code (95 atoms): 327 s on 8 vCPUs (Intel Xeon).", "r²SCAN single points in our DFT code, with a search for lower electronic states (95 atoms): 1,069 s on 8 vCPUs (Intel Xeon).", "the phases, bands and saddle relaxed again in PBEsol, in our DFT code, with steps from PET-MAD (95 atoms): 1,775 s on 8 vCPUs (Intel Xeon).", "tighter PBEsol relaxations of the phases in our DFT code (95 atoms): 279 s on 8 vCPUs (Intel Xeon).", "PBEsol single points in our DFT code, with a search for lower electronic states (95 atoms): 210 s on 8 vCPUs (Intel Xeon).", "the phases, bands and saddle relaxed again in LDA, in our DFT code, with steps from PET-MAD (95 atoms): 2,981 s on 8 vCPUs (Intel Xeon).", "tighter LDA relaxations of the phases in our DFT code (95 atoms): 388 s on 8 vCPUs (Intel Xeon).", "LDA single points in our DFT code, with a search for lower electronic states (95 atoms): 215 s on 8 vCPUs (Intel Xeon).", "HSE06 single points in our DFT code, with a search for lower electronic states (95 atoms): 3,791 s on 16 vCPUs (Intel Xeon).", "HSE06 single points in our DFT code, with a search for lower electronic states (95 atoms): 12 s on one H100."]}